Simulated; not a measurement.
{"formula": "Ca2Zn2Bi3", "space_group": "C2/m", "property": "surface energy and work function", "of": {"face": "(0 0 1)", "termination": "Ca, with Bi at 0.68 Å beneath it as cut"}, "method": {"name": "r²SCAN+rVV10 on a slab", "program": "dft", "known_error": "In our r²SCAN tests, work functions were 0.2 eV too low on average and up to 0.7 (37 faces of 16 crystals), and five elements' mean surface energies within 21% of measurement; compounds' are untested."}, "notes": ["The surface stress is rough: in our test on one face of a metal, it went from 0.8 to 1.9 N/m with the mesh and the thickness.", "The cut breaks 15.6 Ca–Bi (3.35 to 3.40 Å) and 2.6 Bi–Bi (3.00 Å) bonds per nm², for the two new faces together.", "The slab is bare and stoichiometric. A learned potential (PET-OMat) chose its cut and starting positions, from which r²SCAN+rVV10 relaxed it. A reconstruction may have been missed, and no other thickness was tried.", "The values leave out spin–orbit coupling."], "caution": "The crystal's structure or ground state is in some doubt; see the notes after the results.", "values": {"surface_energy_J_per_m2": 0.56, "work_function_eV": 4.0, "tensile_surface_stress_averaged_over_directions_N_per_m": 1.0, "outer_atoms_move_out_from_slab_middle_A": {"Ca": -0.29}}, "structure": {"cell": {"a": 16.794, "b": 4.592, "c": 12.43, "beta": 126.14}, "sites": [["Ca", "4i", 0.0863, 0, 0.4315], ["Ca", "4i", 0.2418, 0, 0.8404], ["Zn", "4i", 0.0946, 0, 0.1658], ["Zn", "4i", 0.4602, 0, 0.192], ["Bi", "4i", 0.1167, 0, 0.9627], ["Bi", "4i", 0.3337, 0, 0.6745], ["Bi", "4i", 0.4033, 0, 0.364]], "relaxed_in": "r²SCAN+rVV10", "starting_structure": "a calculated one from the Alexandria database", "slab": {"atoms": 28, "thickness_A": 20.1, "surface_cell": {"a": 4.59, "b": 8.71, "gamma": 105.3}}}, "ground_state": {"method": "r²SCAN+rVV10", "program": "dft", "energy_above_hull_meV_per_atom": 40, "magnetic_order": "none"}, "notes_on_the_results": {"notes": ["The remaining notes are on the crystal's structure and ground state.", "The ground state's bands, in r²SCAN+rVV10, touch or overlap only slightly, and that functional can close a real gap.", "Spin–orbit coupling takes the ground state's density of states at the Fermi level from 0.02 to 0.06 per eV per atom."]}, "run_times": {"this_property": ["The learned potential PET-OMat, first guess at the structure, which DFT may not use (14 atoms): 9 s on 4 vCPUs (AMD EPYC).", "The learned potential PET-OMat, screening and relaxations of candidate slabs, 3 runs (at most 112 atoms): from 45 s (1 face) to 6.5 min (16 faces) on 16 vCPUs (AMD EPYC), summing to 8.2 min.", "r²SCAN+rVV10 relaxation in a fixed cell, 4 runs (cell with vacuum): from 4.4 min (28 atoms, 24 k-points, 4 steps) to 31 min (70 atoms, 9 k-points, 7 steps) on 16 vCPUs, summing to 51 min.", "r²SCAN+rVV10 single point, 7 runs: from 43 s (14 atoms, 528 k-points) to 14 min (70 atoms, 20 k-points, cell with vacuum) on 16 vCPUs, summing to 26 min.", "r²SCAN+rVV10 single point with band energies (70 atoms, 20 k-points, bands at 14 k-points, cell with vacuum): 24 min on 16 vCPUs (Intel Xeon).", "Together these used 29 vCPU-hours.", "These runs were for 4 cuts of its faces together."]}}